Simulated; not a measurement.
{"formula": "NaMgScCl6", "space_group": "P-31c", "property": "Bader charges", "method": {"name": "r²SCAN+rVV10, with Bader's analysis of the density", "program": "our DFT code", "known_error": "In our tests on over 100 crystals, our DFT code's and VASP's mean charges of an element differed by 0.01 e in the median, and by about 0.3 e at most, in perchlorates, where our DFT code's match a calculation with all the electrons."}, "notes": ["A Bader charge is not an oxidation state: in a salt it's usually smaller, and in an alloy it also counts how the atoms share the space.", "Our own script averages the atoms' charges, and gives any maximum of the density on a bond between two like atoms of a non-metal or metalloid to those atoms.", "The remaining notes are on the crystal's structure and ground state.", "The gap of a halide in r²SCAN+rVV10 is typically 25 to 35% too narrow, by our tests."], "structure": {"cell": {"a": 6.388, "c": 12.036}, "sites": [["Na", "2b", 0, 0, 0], ["Mg", "2c", "1/3", "2/3", 0.25], ["Sc", "2d", "2/3", "1/3", 0.25], ["Cl", "12i", 0.0006, 0.3581, 0.6331]], "relaxed_in": "r²SCAN+rVV10", "starting_structure": "a calculated one from the Alexandria database"}, "values": {"mean_charges_e": {"Na": 0.89, "Mg": 1.74, "Sc": 2.03, "Cl": -0.78}, "mean_basin_volumes_Å3": {"Na": 9.4, "Mg": 5.4, "Sc": 9.6, "Cl": 31.3}}, "ground_state": {"method": "r²SCAN+rVV10", "program": "our DFT code", "energy_above_hull_meV_per_atom": 0, "magnetic_order": "none"}, "run_times": {"this_property": ["Our DFT code, r²SCAN+rVV10 single point with Bader charges (18 atoms, 108 k-points): 12 s on 16 vCPUs (Intel Xeon)."]}}